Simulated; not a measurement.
{"formula": "SrCa6O(PO4)4", "space_group": "R-3m", "property": "relaxed structure and formation energy", "method": {"name": "r²SCAN", "program": "dft", "known_error": "On oxides and halides in our tests, it missed measured formation enthalpies by 0.07 eV per atom and volumes by 1% on average. Its competing phases and elements may have used any of our builds. Put on one zero, their energies agreed within 0.13 meV per atom in nine of ten, but about one magnetic run in fifty ended in another state."}, "notes": ["The hull is built from a list of measured and predicted phases of these elements, in the same method. Most of those were relaxed by a learned potential and then loosely by DFT, which in a few left the potential's cell as it was.", "A label such as P1 counts that element's sites, in the structure's order.", "The formation energy is relative to fcc Sr (ferromagnetic in r²SCAN, unlike the real metal; the moments lower that metal by about 8 meV per Sr atom), fcc Ca, black P (measured enthalpies usually start from red P or else from white P, which lies higher) and O₂ molecules.", "Our list of phases has no other structure of this formula, so none was compared.", "The gap in r²SCAN is typically 20 to 30% too narrow, by our tests."], "caution": "Some of these results are doubtful; see the notes after them.", "values": {"formation_energy_eV_per_atom": -3.151, "energy_above_hull_meV_per_atom": 0, "cohesive_energy_eV_per_atom": 5.87, "band_gap_eV": 4.89, "gap_is_direct": true, "least_direct_gap_eV": 4.89, "density_g_per_cm3": 3.36, "volume_Å3_per_atom": 12.8, "magnetic_order": "none", "dimensions_of_bonding": 3, "is_polar": false, "nearest_neighbours_Å": {"P–O": 1.53, "Ca–O": 2.36, "Sr–O": 2.78}, "neighbours": {"Sr": "12 O (6 at 2.78 and 6 at 3.18 Å)", "Ca": "8 O (7 at 2.36 to 2.51 and 1 at 3.03 Å)", "P1 and P2": "4 O at 1.53 to 1.55 Å", "O1": "6 Ca at 2.49 Å", "O2 and O3": "1 P at 1.55 Å and 3 Ca at 2.36 Å", "O4": "1 P at 1.53 Å, 3 Ca (2 at 2.36 and 1 at 3.03 Å) and 1 Sr at 3.18 Å", "O5": "1 P at 1.55 Å, 2 Ca at 2.51 Å and 1 Sr at 2.78 Å"}, "shortest_distances_of_other_pairs_Å": {"Ca–P": 3.07, "Ca–Ca": 3.29, "Sr–P": 3.31}, "lowest_mixture_of_other_formulas": [{"formula": "Ca3(PO4)2", "space_group": "R3", "share_of_atoms": 0.774, "formation_energy_eV_per_atom": -3.138, "structure_is_from": "the Materials Project"}, {"formula": "Sr3(PO4)2", "space_group": "R-3m", "share_of_atoms": 0.155, "formation_energy_eV_per_atom": -3.162, "structure_is_from": "the Materials Project"}, {"formula": "CaO", "space_group": "Fm-3m", "share_of_atoms": 0.071, "formation_energy_eV_per_atom": -3.219, "structure_is_from": "the Materials Project"}], "energy_above_that_mixture_meV_per_atom": -3}, "structure": {"cell": {"a": 7.046, "c": 25.005}, "sites": [["Sr", "3a", 0, 0, 0], ["Ca", "18h", 0.1556, 0.8444, 0.4358], ["P", "6c", 0, 0, 0.1323], ["P", "6c", 0, 0, 0.3177], ["O", "3b", 0, 0, 0.5], ["O", "6c", 0, 0, 0.1942], ["O", "6c", 0, 0, 0.3798], ["O", "18h", 0.1191, 0.8809, 0.1133], ["O", "18h", 0.1186, 0.8814, 0.7039]], "relaxed_in": "r²SCAN", "before_relaxation": {"source": "a guess, made by putting other elements into another crystal's structure, and relaxing or resizing it with learned potentials", "space_group": "R-3m", "cell": {"a": 7.039, "c": 25.012}, "sites": [["Sr", "3a", 0, 0, 0], ["Ca", "18h", 0.1555, 0.8445, 0.4358], ["P", "6c", 0, 0, 0.1324], ["P", "6c", 0, 0, 0.3179], ["O", "3b", 0, 0, 0.5], ["O", "6c", 0, 0, 0.1943], ["O", "6c", 0, 0, 0.3799], ["O", "18h", 0.1192, 0.8808, 0.1132], ["O", "18h", 0.1189, 0.8811, 0.7036]]}}, "notes_on_the_results": {"notes": ["A learned potential took the relaxation's first steps, and DFT finished it. Its relaxation looked for no distortion of lower symmetry, except any that an order of spins or orbitals brings. A separate calculation of its harmonic phonons, in the same method, gave an imaginary mode. That may mean that the crystal would distort at 0 K. These values are for the structure as given.", "Through its 12 O, Sr shares faces with 2 P, edges with 12 Ca, and corners with 6 Ca and 6 P. Through its 8 O, Ca shares faces with 4 Ca, edges with 2 Sr, 2 Ca and 2 P, and corners with 1 Sr, 1 Ca and 3 P. Through its 4 O, P1 shares a face with 1 Sr, edges with 3 Ca, and corners with 6 Ca. Through its 4 O, P2 shares edges with 3 Ca, and corners with 3 Sr and 3 Ca.", "The relaxed crystal is itself among the listed phases, one built by analogy with a form of BaCa₆P₄O₁₇.", "No moments survive from a start with parallel spins.", "The band gap is direct, at Γ. The valence bands are as high at the zone-boundary point k = (0.5, 0, 0.5), to within 0.01 eV. Here k is in the reciprocal axes of the conventional cell."]}, "run_times": {"relaxation_and_ground_state": ["The learned potential PET-MAD, first guess at the structure, which DFT may not use (28 atoms): 17 s on 4 vCPUs (AMD EPYC).", "r²SCAN single point (28 atoms, 36 k-points, spin-polarised): 20 s on 4 vCPUs (AMD EPYC).", "r²SCAN single point (28 atoms, 128 k-points): 9 s on 16 vCPUs (AMD EPYC).", "r²SCAN relaxation (28 atoms, 36 k-points, 5 steps): 11 s on 16 vCPUs (AMD EPYC).", "r²SCAN single point with band energies, 2 runs (28 atoms, 36 k-points): 7 s (bands at 20 k-points) and 10 s (bands at 40 k-points) on 16 vCPUs (AMD EPYC).", "Together these used 12 vCPU-minutes."]}}